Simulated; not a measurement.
{"formula": "Ba2MnTiO6", "space_group": "R-3m", "property": "effective masses", "method": {"name": "r²SCAN+U without spin–orbit coupling or phonons, as the bare bands' conductivity masses, averaged over each edge's carriers at 300 K", "program": "The DFT code and BoltzTraP2 26.3.1"}, "notes": ["A carrier's mass is the harmonic mean over directions.", "The distance to the next band is the least at one k-point, among the states within 0.1 eV of the edge.", "The masses are averaged over magnetic domains.", "The moments are held in their order, which a real crystal may have lost at 300 K. Another order, even of nearly the same energy, can halve or double a heavy mass.", "These masses can depend strongly on the U, and with the same U two codes differed by a quarter in one of our tests. Real carriers in such a crystal may hop as small polarons, which are left out.", "The remaining notes are on the crystal's structure and ground state.", "In our tests on oxides, the gap in r²SCAN with a U missed measured ones by 0.5 eV on average, and was about as often too wide as too narrow.", "r²SCAN+U can choose the wrong magnetic order, or give one to a crystal that really has none."], "caution": "Some of these results are doubtful; see the notes after them.", "structure": {"cell": {"a": 5.694, "c": 27.866}, "sites": [["Ba", "6c", 0, 0, 0.1296], ["Ba", "6c", 0, 0, 0.2849], ["Mn", "3a", 0, 0, 0], ["Mn", "3b", 0, 0, 0.5], ["Ti", "6c", 0, 0, 0.4069], ["O", "18h", 0.1484, 0.8516, 0.4566], ["O", "18h", 0.1629, 0.8371, 0.039]], "relaxed_in": "r²SCAN+U (U = 1.7 eV on Mn and 1.4 eV on Ti)", "starting_structure": "a calculated one from the Materials Project"}, "values": {"electron_mass_mₑ": 14, "electron_masses_by_direction_mₑ": {"in the ab plane": 18, "along c": 10}, "electron_density_of_states_mass_mₑ": 10, "effective_density_of_conduction_states_at_300_K_per_cm3": 8.4e+20, "distance_to_the_next_conduction_band_of_its_spin_eV": 0.0, "hole_mass_mₑ": 3.3, "hole_masses_by_direction_mₑ": {"in the ab plane": 3.1, "along c": 3.7}, "hole_density_of_states_mass_mₑ": 3.0, "effective_density_of_valence_states_at_300_K_per_cm3": 1.3e+20, "distance_to_the_next_valence_band_of_its_spin_eV": 0.08}, "ground_state": {"method": "r²SCAN+U", "program": "dft", "energy_above_hull_meV_per_atom": 26, "magnetic_order": "antiferromagnetic"}, "notes_on_the_results": {"notes": ["The magnetic cell is twice as large as the crystal's primitive cell. That folds the bands, so the next band can be the same one, brought from another wavevector.", "The remaining notes are on the crystal's structure and ground state.", "The crystal lies 26 meV per atom above another structure of this formula, one from our own calculations in space group R3m."], "on_the_method": {"known_error": "We have no test on magnets or on bands as narrow as its electrons' and holes', whose masses depend strongly on the functional and the U, and whose real carriers often hop as small polarons."}}, "run_times": {"this_property": ["r²SCAN+U single point with band energies, 8 runs (40 atoms, 100 k-points, spin-polarised): from 42 s (bands at 5 k-points) to 3.1 min (bands at 208 k-points) on 16 vCPUs (AMD EPYC), summing to 15 min.", "BoltzTraP2, band interpolation and Boltzmann transport (40 atoms, 22 bands, 216 irreducible k-points): 8 s on 4 vCPUs (AMD EPYC).", "Together these used 4.0 vCPU-hours."]}}